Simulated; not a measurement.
{"formula": "Ba8Pt3Cu", "space_group": "R-3m", "property": "relaxed structure and formation energy", "method": {"name": "r²SCAN+rVV10", "program": "our DFT code", "known_error": "On layered crystals in our tests, it missed measured formation enthalpies by 0.08 eV per atom and volumes by 1.9% on average. Its competing phases and elements may have used any of our builds. Put on one zero, their energies agreed within 0.13 meV per atom in nine of ten, but about one magnetic run in fifty ended in another state."}, "notes": ["A learned potential took the relaxation's first steps, and DFT finished it. No distortion of lower symmetry was looked for, except any that an order of spins or orbitals brings, so the crystal may be unstable against one.", "The values with spin–orbit coupling rest on a further run, with no atom moved. All the others leave it out. In our tests on six compounds, our DFT code and VASP differed by 0.01 eV per atom on average in the coupling's effect on the formation energy.", "The hull is built from a list of measured and predicted phases of these elements, in the same method. Most of those were relaxed by a learned potential and then loosely by DFT, which in a few left the potential's cell as it was.", "In our tests the cohesive energies of 22 transition metals missed by 0.4 eV per atom on average, and a compound carries its elements' errors in proportion.", "The states at the Fermi level are averaged over about 0.1 eV.", "A label such as Ba1 counts that element's sites, in the structure's order.", "The formation energy is relative to bcc Ba, fcc Pt and fcc Cu.", "Our list of phases has no other structure of this formula, so none was compared."], "caution": "Some of these results are doubtful; see the notes after them.", "structure": {"cell": {"a": 9.143, "c": 22.381}, "sites": [["Ba", "6c", 0, 0, 0.2425], ["Ba", "18h", 0.1621, 0.8379, 0.0911], ["Pt", "9d", 0.5, 0, 0.5], ["Cu", "3b", 0, 0, 0.5]], "relaxed_in": "r²SCAN+rVV10", "before_relaxation": {"source": "a calculated one from the Alexandria database", "space_group": "R-3m", "cell": {"a": 9.323, "c": 22.534}, "sites": [["Ba", "6c", 0, 0, 0.2424], ["Ba", "18h", 0.162, 0.838, 0.091], ["Pt", "9d", 0.5, 0, 0.5], ["Cu", "3b", 0, 0, 0.5]]}}, "values": {"formation_energy_eV_per_atom": -0.483, "energy_above_hull_meV_per_atom": 40, "cohesive_energy_eV_per_atom": 3.84, "band_gap_eV": 0.0, "states_at_fermi_level_per_eV_per_atom": 0.69, "unenhanced_sommerfeld_coefficient_mJ_per_K2_per_mol_of_atoms": 1.63, "density_g_per_cm3": 5.37, "volume_Å3_per_atom": 45.0, "magnetic_order": "none", "kind_of_order_is_decided_in_this_method": false, "list_of_orders": [{"order": "parallel spins", "energy_meV_per_magnetic_atom": 0}, {"order": "no moments", "energy_meV_per_magnetic_atom": 5.3}], "formation_energy_with_spin_orbit_eV_per_atom": -0.448, "band_gap_with_spin_orbit_eV": 0.0, "states_at_fermi_level_with_spin_orbit_per_eV_per_atom": 0.67, "dimensions_of_bonding": 2, "is_polar": false, "nearest_neighbours_Å": {"Ba–Pt": 3.1, "Ba–Cu": 3.2}, "neighbours": {"Ba1": "3 Pt at 3.14 Å", "Ba2": "2 Pt at 3.10 Å and 1 Cu at 3.20 Å", "Pt": "6 Ba (4 at 3.10 and 2 at 3.14 Å) [octahedron, angles 86 to 94°]", "Cu": "6 Ba at 3.20 Å [octahedron, angles 85 to 95°]"}, "lowest_mixture_of_other_formulas": [{"formula": "Ba3Pt", "space_group": "R-3", "share_of_atoms": 0.667, "formation_energy_eV_per_atom": -0.534, "structure_is_from": "our own calculations"}, {"formula": "Ba2Pt", "space_group": "R-3m", "share_of_atoms": 0.25, "formation_energy_eV_per_atom": -0.668, "structure_is_from": "Alexandria"}, {"formula": "Cu", "share_of_atoms": 0.083}], "energy_above_that_mixture_meV_per_atom": 40}, "notes_on_the_results": {"notes": ["The strongest bonds, judged by their lengths, form layers, and the shortest contact between those is Ba–Ba at 4.82 Å.", "The relaxed crystal is itself among the listed phases, one from Alexandria.", "The magnetic order is undecided, since the lowest states are too close to rank with confidence. One of them has a net moment of 0.5 μB per formula unit, and the values are for another.", "This is the lowest state found from two collinear starts. The list's distances and energies, per Pt or Cu atom, are from rougher runs with fewer k-points, on the structure relaxed from parallel spins. With the two compared states relaxed and with the full k-points, this state lies 0.3 meV per Pt or Cu atom below parallel spins."]}, "run_times": {"relaxation_and_ground_state": ["The learned potential PET-MAD, first guess at the structure, which DFT may not use (12 atoms): 12 s on 4 vCPUs (Intel Xeon).", "Our DFT code, r²SCAN+rVV10 single point, 2 runs (12 atoms): 12 s (4×4×4 k-mesh, light settings) and 23 s (3×3×3 k-mesh, spin-polarised) on 4 vCPUs (AMD EPYC).", "Our DFT code, r²SCAN+rVV10 single point, 2 runs (12 atoms, 4×4×4 k-mesh, spin-polarised, light settings): 14 to 15 s each on 16 vCPUs (AMD EPYC).", "Our DFT code, r²SCAN+rVV10 relaxation, 4 runs (12 atoms): from 13 s (4×4×4 k-mesh, 5 steps) to 76 s (6×6×6 k-mesh, spin-polarised, 3 steps) on 16 vCPUs (AMD EPYC), summing to 2.6 min.", "Our DFT code, r²SCAN+rVV10 single point with band energies (12 atoms, 108 k-points, bands at 60 k-points): 17 s on 16 vCPUs (AMD EPYC).", "Our DFT code, r²SCAN+rVV10 single point with density of states (12 atoms, 50 k-points, 400-point k-mesh for the density of states): 15 s on 16 vCPUs (AMD EPYC).", "Our DFT code, r²SCAN+rVV10+SOC single point with density of states (12 atoms, 50 k-points, 400-point k-mesh for the density of states): 47 s on 16 vCPUs (AMD EPYC).", "Together these used 74 vCPU-minutes."]}}